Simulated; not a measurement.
{"series": "Al(CH3)3Cl* + MoO2Cl* → Al(CH3)2Cl* + MoO2(CH3)Cl*, on the clean faces of conductors", "what_changes": "the face", "about": "These values are gathered from the members' own records, and the series may have further members that aren't given here. A pair of members is compared in the methods that have both. The methods disagree on it if two put it in opposite orders, each by more than any stated margin, and it's otherwise too close to tell if one is within that margin. Signs are counted likewise. A percentage is null where the mean size is within the margin. Agreement between methods doesn't show that they're right.", "quantities": [{"quantity": "the reaction's energy, in eV", "methods_and_checks": ["Plane-wave PAW DFT. rev-vdW-DF2 made the structures and vibrations, from starts that learned potentials proposed, and r²SCAN+rVV10, optB88-vdW and RPBE are single points on those structures. optB88-vdW is close kin to rev-vdW-DF2, so their agreement shows little, and RPBE has no dispersion, so it binds large fragments too weakly. A star marks what is adsorbed. Each fragment is alone in its cell on a clean face, where a film that grows is crowded and rough. Energies are electronic, with no zero-point energy unless they say so. Against 9 binding energies of H, O and small molecules on Ru, Rh and Ir, derived from measurements, the mean absolute error was 0.33 eV (29% of the mean size) in rev-vdW-DF2, 0.49 (43%) in r²SCAN+rVV10, 0.33 (29%) in optB88-vdW and 0.29 (25%) in RPBE. In rev-vdW-DF2, all of them were too strong. RPBE's error is mostly that of NH₃ and two alkanes, which it binds too weakly or not at all. In rev-vdW-DF2, 7 differences between them of over 0.2 eV (0.61 on average) were 25% off, and 100% had the right sign. So rev-vdW-DF2 missed our pass mark (0.2 eV and 25%, with differences under 50% off and 85% right in sign). Trends between faces are barely tested. No measured case had a halogen, a precursor or a large ligand, or was on Mo or a compound. In all 26 whole reactions that were checked against tabulated enthalpies (of metal halides, carbonyls and RuO₄), all four methods put the way from the gaseous precursor to the film too far uphill, by a mean 1.6 to 1.9 eV a molecule (47% to 57% of the mean size). Their spread doesn't show this error, and how it's shared among the steps is unknown."], "members": [{"member": "Mo(110)", "note": "Al(CH3)3Cl* has a pose 1.23 eV lower in rev-vdW-DF2 that counts as broken, though its Al–C distance is only 2.76 Å, so its energy depends on where a bond is taken to end.", "r²SCAN+rVV10": -1.06, "optB88-vdW": -0.71, "RPBE": -0.37}, {"member": "Mo(111)", "rev-vdW-DF2": -1.17, "r²SCAN+rVV10": -1.35, "optB88-vdW": -1.0, "RPBE": -0.95}, {"member": "Mo(321)", "rev-vdW-DF2": -0.76, "r²SCAN+rVV10": -0.94, "optB88-vdW": -0.7, "RPBE": -0.6}]}, {"quantity": "the barrier, as the rise from the reactants to the highest of them, the top and the products, in eV", "methods_and_checks": ["Plane-wave PAW DFT. rev-vdW-DF2 made the structures and vibrations, from starts that learned potentials proposed, and r²SCAN+rVV10, optB88-vdW and RPBE are single points on those structures. optB88-vdW is close kin to rev-vdW-DF2, so their agreement shows little, and RPBE has no dispersion, so it binds large fragments too weakly. A star marks what is adsorbed. Each fragment is alone in its cell on a clean face, where a film that grows is crowded and rough. Energies are electronic, with no zero-point energy unless they say so. Against 15 barriers of small molecules on Ru, Rh, Ir and NiAl, derived from measurements (three are those of functionals that match molecular beams, one of them RPBE), the mean absolute error was 0.41 eV (46% of the mean size) in rev-vdW-DF2, 0.50 (55%) in r²SCAN+rVV10, 0.35 (39%) in optB88-vdW and 0.16 (18%) in RPBE. On average rev-vdW-DF2 put the 7 from the gas 0.56 eV (77%) too low, the 5 splittings on the surface 0.29 eV (31%) too low and the 3 recombinations 0.28 eV (22%) too high. In rev-vdW-DF2, 29 differences between them of over 0.2 eV (0.87 on average) were 58% off, and 86% had the right sign. So rev-vdW-DF2 missed our pass mark (0.2 eV and 25%, with differences under 50% off and 85% right in sign). RPBE met it. Trends between faces are barely tested. No measured case had a halogen, a precursor or a large ligand, or was on Mo or a silicide. In all 26 whole reactions that were checked against tabulated enthalpies (of metal halides, carbonyls and RuO₄), all four methods put the way from the gaseous precursor to the film too far uphill, by a mean 1.6 to 1.9 eV a molecule (47% to 57% of the mean size). Their spread doesn't show this error, and how it's shared among the steps is unknown."], "members": [{"member": "Mo(110)", "note": "On the lowest proposed path DFT couldn't converge this step's saddle, so the barrier is only an estimate, which may be too high or too low. Further bonds part past its top. Al(CH3)3Cl* has a pose 1.23 eV lower in rev-vdW-DF2 that counts as broken, though its Al–C distance is only 2.76 Å, so its energy depends on where a bond is taken to end. The minimum just before the top, with the reactants side by side, lies 0.23 eV below them apart, so the barrier from there is that much higher.", "r²SCAN+rVV10": 0.1, "optB88-vdW": 0.52, "RPBE": 1.1}, {"member": "Mo(111)", "note": "On the lowest proposed path DFT couldn't converge this step's saddle, so the barrier is only an estimate, which may be too high or too low. Further bonds part past its top. ", "r²SCAN+rVV10": 1.0, "optB88-vdW": 0.81, "RPBE": 1.07}, {"member": "Mo(321)", "note": "On the lowest proposed path DFT couldn't converge this step's saddle, so the barrier is only an estimate, which may be too high or too low. ", "rev-vdW-DF2": 0.21, "r²SCAN+rVV10": 0.21, "optB88-vdW": 0.17, "RPBE": 0.34}]}]}